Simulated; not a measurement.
{"formula": "Ca2Mg2Zn15", "space_group": "R-3m", "property": "Bader charges", "method": {"name": "r²SCAN, with Bader's analysis of the density", "program": "our DFT code", "known_error": "In our tests on over 100 crystals, our DFT code's and VASP's mean charges of an element differed by 0.01 e in the median, and by about 0.3 e at most, in perchlorates, where our DFT code's match a calculation with all the electrons."}, "notes": ["Sites are numbered by element in the order of the structure's list, and are given only where an element's atoms differ by 0.05 e or more.", "A Bader charge is not an oxidation state: in a salt it's usually smaller, and in an alloy it also counts how the atoms share the space.", "Our own script averages the atoms' charges, and gives any maximum of the density on a bond between two like atoms of a non-metal or metalloid to those atoms.", "Electrons between the atoms, as in an electride, count as an atom's unless the density has a maximum there."], "structure": {"cell": {"a": 9.07, "c": 13.144}, "sites": [["Ca", "6c", 0, 0, 0.3454], ["Mg", "6c", 0, 0, 0.1057], ["Zn", "9d", 0.5, 0, 0.5], ["Zn", "18f", 0.297, 0, 0], ["Zn", "18h", 0.1623, 0.8377, 0.4858]], "relaxed_in": "r²SCAN", "starting_structure": "a calculated one from the Alexandria database"}, "values": {"mean_charges_e": {"Ca": 1.35, "Mg": 1.48, "Zn": -0.37}, "charges_of_unlike_sites_e": {"Zn1": -0.55, "Zn2": -0.3, "Zn3": -0.36}, "mean_basin_volumes_Å3": {"Ca": 14.2, "Mg": 6.6, "Zn": 18.0}, "electrons_outside_the_atoms_per_formula_unit": 0.06}, "ground_state": {"method": "r²SCAN", "program": "our DFT code", "energy_above_hull_meV_per_atom": 29, "magnetic_order": "none"}, "notes_on_the_results": {"notes": ["The density has maxima away from the nuclei, whose 0.06 electrons per formula unit belong to no atom."]}, "run_times": {"this_property": ["Our DFT code, r²SCAN single point with Bader charges (19 atoms, 400 k-points): 24 s on 16 vCPUs (AMD EPYC)."]}}